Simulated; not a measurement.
{"formula": "Sr3Ca5Zn2", "space_group": "P4/mbm", "property": "electric field gradients and quadrupole couplings", "method": {"name": "r²SCAN", "program": "dft", "known_error": "In our tests on 74 crystals, none a known magnet or with a U, 83 quadrupole couplings lay typically 10% from the measured ones, but small ones can be far off, and in four salts with nearly degenerate d orbitals Fe's Mössbauer splittings were mostly 1.6 to 3 times too large."}, "notes": ["The gradients are for atoms at rest. Vzz is the tensor's principal value of largest size. A coupling is the size of eQVzz/h, for the isotope's tabulated quadrupole moment Q (Stone, IAEA, INDC(NDS)-0833, 2021). A site's number counts its element's sites in the structure's order."], "caution": "Some of these results are doubtful; see the notes after them.", "structure": {"cell": {"a": 13.358, "c": 4.507}, "sites": [["Sr", "2a", 0, 0, 0], ["Sr", "4g", 0.1766, 0.6766, 0], ["Ca", "2c", 0, 0.5, 0.5], ["Ca", "8j", 0.0687, 0.2283, 0.5], ["Zn", "4g", 0.382, 0.882, 0]], "relaxed_in": "r²SCAN", "starting_structure": "a calculated one from the Alexandria database"}, "values": {"sites": {"Sr1": {"Vzz_1e21_V_per_m2": -2.55, "asymmetry": 0.0, "isotope": "87Sr", "quadrupole_coupling_size_MHz": 18.8, "highest_NQR_line_MHz": 3.13}, "Sr2": {"Vzz_1e21_V_per_m2": 1.02, "asymmetry": 0.72, "isotope": "87Sr", "quadrupole_coupling_size_MHz": 7.54, "highest_NQR_line_MHz": 1.2}, "Ca1": {"Vzz_1e21_V_per_m2": 3.08, "asymmetry": 0.57, "isotope": "43Ca", "quadrupole_coupling_size_MHz": 3.04, "highest_NQR_line_MHz": 0.628}, "Ca2": {"Vzz_1e21_V_per_m2": 0.86, "asymmetry": 0.65, "isotope": "43Ca", "quadrupole_coupling_size_MHz": 0.851, "highest_NQR_line_MHz": 0.174}, "Zn": {"Vzz_1e21_V_per_m2": 0.49, "asymmetry": 0.71, "Vzz_axis": "at right angles to c", "isotope": "67Zn", "quadrupole_coupling_size_MHz": 1.46, "highest_NQR_line_MHz": 0.405}}}, "ground_state": {"method": "r²SCAN", "program": "dft", "energy_above_hull_meV_per_atom": 50, "magnetic_order": "ferromagnetic", "kind_of_order_is_decided_in_this_method": false}, "notes_on_the_results": {"notes": ["The run for the nuclei lost most of the crystal's weak moments, so its values aren't those of the magnetic state.", "At Zn, a coarser mesh of k-points changes the gradient by 22%.", "At Sr1, Sr2, Ca1 and Ca2, a coarser mesh of k-points may change the gradient by up to a quarter, or by 0.04 × 10²¹ V/m² where it is small.", "The remaining notes are on the crystal's structure and ground state.", "The magnetic order is undecided, since a rougher run with opposed spins, which are slight within the atomic spheres, ended near or below parallel spins and wasn't followed up. DFT often gives a metal weak moments that the real one lacks, so this one's may not be real."]}, "run_times": {"this_property": ["r²SCAN single point with electric field gradients, 2 runs (20 atoms, spin-polarised): 2.4 min (108 k-points) and 9.1 min (224 k-points) on 16 vCPUs."]}}